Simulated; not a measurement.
{"formula": "CdZnTe2", "space_group": "Cm", "property": "Pockels effect", "method": {"name": "r²SCAN perturbation theory for χ⁽²⁾, the Raman tensors and the Born charges, and r²SCAN+rVV10 finite displacements for the vibrations at Γ, in a clamped cell at 0 K and at low optical frequency", "program": "The DFT code, with our own scripts for combining those by Veithen, Gonze and Ghosez's formula", "known_error": "In our tests on three crystals whose gaps in r²SCAN are under 1.5 eV, CdSe's r was 0.9 times the measured one, GaAs's 1.4 times, and CuCl's had the wrong sign."}, "notes": ["r is in Voigt's notation, with x along a, y along b and z normal to both. Symmetry gives the entries that aren't listed, and all change sign in the inverted crystal.", "Each largest value is over all polarisations of the light and directions of the field. The field's sense, which isn't given, is the one that makes r positive, and its parts' signs follow that.", "A field E changes the refractive index n by −n³rE/2.", "The electrons' and the ions' parts are given for the six largest entries only.", "The values leave out spin–orbit coupling.", "The remaining notes are on the crystal's structure and ground state.", "The gap in r²SCAN+rVV10 is typically 20 to 30% too narrow, by our tests.", "With spin–orbit coupling a gap in r²SCAN+rVV10 is usually too narrow, so it needn't be nearer the real one than the gap without."], "structure": {"cell": {"a": 14.74, "b": 4.433, "c": 7.747, "beta": 99.74}, "sites": [["Cd", "2a", 0, 0, 0], ["Cd", "2a", 0.2449, 0, 0.7371], ["Zn", "2a", 0.4938, 0, 0.4858], ["Zn", "2a", 0.7488, 0, 0.2468], ["Te", "2a", 0.1938, 0, 0.0712], ["Te", "2a", 0.4383, 0, 0.7911], ["Te", "2a", 0.6753, 0, 0.5347], ["Te", "2a", 0.9306, 0, 0.3174]], "relaxed_in": "r²SCAN+rVV10", "starting_structure": "a calculated one from the Alexandria database"}, "values": {"largest_r_pm_per_V": 5.39, "largest_n3r_pm_per_V": 116, "largest_n3r_over_the_permittivity_along_the_field_pm_per_V": 11.0, "of_the_largest_r": {"light_polarised": "at θ = 29° from z and φ = 180° from x", "field": "at θ = 30° from z and φ = 180° from x", "electrons_part_pm_per_V": 4.94, "ions_part_pm_per_V": 0.45, "clamped_permittivity_along_the_field": 10.5, "vibrations_that_give_most": [{"frequency_cm-1": 113, "part_pm_per_V": 0.14, "kinetic_energy": "55% on Te and 36% on Cd"}, {"frequency_cm-1": 148, "part_pm_per_V": 0.11, "kinetic_energy": "50% on Te and 47% on Cd"}, {"frequency_cm-1": 174, "part_pm_per_V": 0.08, "kinetic_energy": "70% on Zn and 30% on Te"}]}, "r_pm_per_V": {"r11": -4.77, "r42": 4.1, "r23": 3.89, "r31": 2.88, "r53": 2.84, "r33": -2.38, "r62": 1.95, "r21": 1.93, "r51": -1.9, "r13": -1.85}, "electrons_parts_pm_per_V": {"r11": -4.36, "r42": 3.59, "r23": 3.63, "r31": 2.61, "r53": 2.63, "r33": -2.16}, "ions_parts_pm_per_V": {"r11": -0.42, "r42": 0.51, "r23": 0.25, "r31": 0.27, "r53": 0.21, "r33": -0.22}, "refractive_indices_for_light_polarised": {"along b": 2.77, "at θ = 81° from z and φ = 0° from x": 2.772, "along c": 2.788}}, "ground_state": {"method": "r²SCAN+rVV10", "program": "dft", "energy_above_hull_meV_per_atom": 8, "magnetic_order": "none"}, "notes_on_the_results": {"notes": ["The electrons' response keeps r²SCAN's own gap, which is about 1.4 eV on its k-mesh, though a mesh can miss the band edges. The cell is clamped, as above its acoustic resonances, so the part that a piezoelectric strain adds is left out.", "The product n³r is largest for about the same light and field as r.", "The ratio of n³r to the clamped permittivity along the field is largest for about the same light and field as r."]}, "run_times": {"this_property": ["r²SCAN DFPT Raman tensors and χ⁽²⁾ with their ground state (8 atoms, 75 k-points, 1,008-point k-mesh for the density and further k-points of its own for the field's response): 23 min on 16 vCPUs (AMD EPYC).", "r²SCAN+rVV10 finite-difference Γ-point phonons with their ground state (8 atoms, 96 k-points): 2.3 min on 16 vCPUs (AMD EPYC).", "r²SCAN DFPT permittivity and Born charges with their ground state (8 atoms, 96 k-points, 432-point k-mesh for the density and further k-points of its own for the field's response): 2.3 min on 16 vCPUs (AMD EPYC).", "Together these used 7.3 vCPU-hours."]}}